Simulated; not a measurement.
{"formula": "LaGaSi", "space_group": "P3m1", "property": "plasma frequency and Fermi velocity", "method": {"name": "r²SCAN", "program": "The DFT code and BoltzTraP2 26.3.1", "known_error": "In our tests on 28 metals, its plasma frequencies missed the measured ones by 13% in the median and were mostly too high, most of all in the magnets Fe and FeSn, at 1.7 and 2.6 times the measured."}, "notes": ["BoltzTraP2 interpolated the bands from 2508 irreducible k-points. The sums over the Fermi surface are at 300 K, without spin–orbit coupling. The plasma frequency is Drude's, unscreened. All electrons are taken to have one mean free path λ, which isn't calculated. Correlations that make electrons heavier are left out."], "caution": "The crystal's structure or ground state is in some doubt; see the notes after the results.", "structure": {"cell": {"a": 4.162, "c": 4.53}, "sites": [["La", "1a", 0, 0, 0], ["Ga", "1b", "1/3", "2/3", 0.4551], ["Si", "1c", "2/3", "1/3", 0.5363]], "relaxed_in": "r²SCAN", "starting_structure": "a calculated one from the Alexandria database"}, "values": {"plasma_frequency_eV": 2.98, "rms_fermi_velocity_1e5_m_per_s": 5.77, "resistivity_times_mean_free_path_1e-16_ohm_m2": 33.0, "lowest_plasma_frequency_eV": 2.67, "highest_plasma_frequency_eV": 3.13, "resistivity_times_mean_free_path_along_best_axis_1e-16_ohm_m2": 30.9, "resistivity_times_mean_free_path_along_worst_axis_1e-16_ohm_m2": 38.3}, "ground_state": {"method": "r²SCAN", "program": "dft", "energy_above_hull_meV_per_atom": 10, "magnetic_order": "none"}, "notes_on_the_results": {"notes": ["The plasma frequency is 3.13 eV in the ab plane and 2.67 along c, with a root mean square of 2.98. On their own k-mesh, these sums have 0.23 states per eV and atom at the Fermi level.", "The resistivity times λ is 30.9 × 10⁻¹⁶ Ω m² in the ab plane and 38.3 along c, with a harmonic mean of 33.0.", "The remaining notes are on the crystal's structure and ground state.", "The crystal lies 10 meV per atom above another structure of this formula, one from the Materials Project in space group I4_1md."]}, "run_times": {"this_property": ["r²SCAN single point with band energies, 6 runs (3 atoms, 900 k-points): from 9 s (bands at 320 k-points) to 17 s (bands at 885 k-points) on 4 vCPUs (AMD EPYC), summing to 72 s.", "r²SCAN single point with band energies (3 atoms, 900 k-points, bands at 2,508 k-points): 12 s on 16 vCPUs (AMD EPYC).", "BoltzTraP2, band interpolation and Boltzmann transport, 4 runs (3 atoms, 3 bands): from 7 s (131 irreducible k-points) to 61 s (2,508 irreducible k-points) on 4 vCPUs (AMD EPYC), summing to 88 s.", "Together these used 14 vCPU-minutes."]}}